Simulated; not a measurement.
{"series": "recombinative desorption, as the site changes (reaction: CH₃* + H* → CH₄(g); crystal: Si; face: (001)-2×1; cover of the other sites: none)", "what_changes": "the site", "about": "These values are gathered from the members' own records, and the series may have further members that aren't given here. A pair of members is compared in the methods that have both. The methods disagree on it if two put it in opposite orders, each by more than any stated margin, and it's otherwise too close to tell if one is within that margin. Signs are counted likewise. A percentage is null where the mean size is within the margin. Agreement between methods doesn't show that they're right.", "quantities": [{"quantity": "the barrier from the lowest earlier minimum on the surface to the saddle, in eV", "methods_and_checks": ["Plane-wave PAW DFT on slabs in the DFT code, with no zero-point terms. A learned potential proposed the structures, r²SCAN+rVV10 converged them, and any other method is a single point on those. This sort of step missed our check against measurements. Against 6 measured barriers to the desorption of H₂ from Si, Ge and diamond, and of HCl and HBr from Ge, with zero-point terms added and the lowest of our mechanisms for each, r²SCAN+rVV10 was off by 0.33 eV on average (15% of their mean size), and too high in 4. On the same structures the error was 0.34 eV (15%) in HSE06-D3(BJ), 0.43 eV (19%) in rev-vdW-DF2, 0.49 eV (21%) in RPBE. Of 8 differences over 0.3 eV between those cases, r²SCAN+rVV10 had the right sign in 8, and was off by 0.63 eV (39%) on average. Most of the references rest on desorption peaks with an assumed prefactor, and are uncertain by about 15%. The largest misses, on diamond, are each for one mechanism. RPBE has no dispersion term, so can put a state that dispersion binds, as it does a large adsorbed molecule, far too high. The methods' agreement is therefore also counted without it."], "members": [{"member": "at facing atoms of two dimer rows (Si–CH₃ and Si–H)", "note": "Its own record lists a doubt. In one of its states a bare dimer is flat, and the methods disagree on what that costs.", "r²SCAN+rVV10": 2.85, "HSE06-D3(BJ)": 2.94, "rev-vdW-DF2": 2.62, "RPBE": 2.81}, {"member": "at neighbouring atoms of two dimers in one row (Si–CH₃ and Si–H)", "r²SCAN+rVV10": 2.88, "HSE06-D3(BJ)": 2.83, "rev-vdW-DF2": 2.49, "RPBE": 2.55}, {"member": "at the two atoms of one dimer (Si–CH₃ and Si–H)", "note": "No path was found."}], "agreement": {"margin": 0.03, "all methods but RPBE": {"on_each_member's_sign": {"agree": 2, "disagree": 0}, "on_each_pair's_order": {"agree": 0, "disagree": 0, "too_close_to_tell": 1}}, "all methods": {"on_each_member's_sign": {"agree": 2, "disagree": 0}, "on_each_pair's_order": {"agree": 0, "disagree": 0, "too_close_to_tell": 1}}, "HSE06-D3(BJ) against r²SCAN+rVV10": {"on_each_member's_sign": {"agree": 2, "disagree": 0}, "on_each_pair's_order": {"agree": 0, "disagree": 0, "too_close_to_tell": 1}, "mean_difference": 0.02, "mean_absolute_difference_as_percent_of_the_mean_size": 2.4, "mean_absolute_difference_in_changes_between_members_as_percent_of_their_mean_size": null}, "rev-vdW-DF2 against r²SCAN+rVV10": {"on_each_member's_sign": {"agree": 2, "disagree": 0}, "on_each_pair's_order": {"agree": 0, "disagree": 0, "too_close_to_tell": 1}, "mean_difference": -0.31, "mean_absolute_difference_as_percent_of_the_mean_size": 10.8, "mean_absolute_difference_in_changes_between_members_as_percent_of_their_mean_size": null}, "RPBE against r²SCAN+rVV10": {"on_each_member's_sign": {"agree": 2, "disagree": 0}, "on_each_pair's_order": {"agree": 0, "disagree": 0, "too_close_to_tell": 1}, "mean_difference": -0.185, "mean_absolute_difference_as_percent_of_the_mean_size": 6.5, "mean_absolute_difference_in_changes_between_members_as_percent_of_their_mean_size": null}}}, {"quantity": "the largest rise on the whole way from the reactants to the products, any desorption included, in eV", "methods_and_checks": ["Plane-wave PAW DFT on slabs in the DFT code, with no zero-point terms. A learned potential proposed the structures, r²SCAN+rVV10 converged them, and any other method is a single point on those. This sort of step missed our check against measurements. Against 6 measured barriers to the desorption of H₂ from Si, Ge and diamond, and of HCl and HBr from Ge, with zero-point terms added and the lowest of our mechanisms for each, r²SCAN+rVV10 was off by 0.33 eV on average (15% of their mean size), and too high in 4. On the same structures the error was 0.34 eV (15%) in HSE06-D3(BJ), 0.43 eV (19%) in rev-vdW-DF2, 0.49 eV (21%) in RPBE. Of 8 differences over 0.3 eV between those cases, r²SCAN+rVV10 had the right sign in 8, and was off by 0.63 eV (39%) on average. Most of the references rest on desorption peaks with an assumed prefactor, and are uncertain by about 15%. The largest misses, on diamond, are each for one mechanism. RPBE has no dispersion term, so can put a state that dispersion binds, as it does a large adsorbed molecule, far too high. The methods' agreement is therefore also counted without it."], "members": [{"member": "at facing atoms of two dimer rows (Si–CH₃ and Si–H)", "note": "Its own record lists a doubt. In one of its states a bare dimer is flat, and the methods disagree on what that costs.", "r²SCAN+rVV10": 2.85, "HSE06-D3(BJ)": 2.94, "rev-vdW-DF2": 2.62, "RPBE": 2.81}, {"member": "at neighbouring atoms of two dimers in one row (Si–CH₃ and Si–H)", "r²SCAN+rVV10": 2.88, "HSE06-D3(BJ)": 2.83, "rev-vdW-DF2": 2.49, "RPBE": 2.55}, {"member": "at the two atoms of one dimer (Si–CH₃ and Si–H)", "note": "No path was found."}], "agreement": {"margin": 0.03, "all methods but RPBE": {"on_each_member's_sign": {"agree": 2, "disagree": 0}, "on_each_pair's_order": {"agree": 0, "disagree": 0, "too_close_to_tell": 1}}, "all methods": {"on_each_member's_sign": {"agree": 2, "disagree": 0}, "on_each_pair's_order": {"agree": 0, "disagree": 0, "too_close_to_tell": 1}}, "HSE06-D3(BJ) against r²SCAN+rVV10": {"on_each_member's_sign": {"agree": 2, "disagree": 0}, "on_each_pair's_order": {"agree": 0, "disagree": 0, "too_close_to_tell": 1}, "mean_difference": 0.02, "mean_absolute_difference_as_percent_of_the_mean_size": 2.4, "mean_absolute_difference_in_changes_between_members_as_percent_of_their_mean_size": null}, "rev-vdW-DF2 against r²SCAN+rVV10": {"on_each_member's_sign": {"agree": 2, "disagree": 0}, "on_each_pair's_order": {"agree": 0, "disagree": 0, "too_close_to_tell": 1}, "mean_difference": -0.31, "mean_absolute_difference_as_percent_of_the_mean_size": 10.8, "mean_absolute_difference_in_changes_between_members_as_percent_of_their_mean_size": null}, "RPBE against r²SCAN+rVV10": {"on_each_member's_sign": {"agree": 2, "disagree": 0}, "on_each_pair's_order": {"agree": 0, "disagree": 0, "too_close_to_tell": 1}, "mean_difference": -0.185, "mean_absolute_difference_as_percent_of_the_mean_size": 6.5, "mean_absolute_difference_in_changes_between_members_as_percent_of_their_mean_size": null}}}, {"quantity": "the reaction energy, in eV", "methods_and_checks": ["Plane-wave PAW DFT on slabs in the DFT code, with no zero-point terms. A learned potential proposed the structures, r²SCAN+rVV10 converged them, and any other method is a single point on those. This sort of step missed our check against measurements. Against 6 measured barriers to the desorption of H₂ from Si, Ge and diamond, and of HCl and HBr from Ge, with zero-point terms added and the lowest of our mechanisms for each, r²SCAN+rVV10 was off by 0.33 eV on average (15% of their mean size), and too high in 4. On the same structures the error was 0.34 eV (15%) in HSE06-D3(BJ), 0.43 eV (19%) in rev-vdW-DF2, 0.49 eV (21%) in RPBE. Of 8 differences over 0.3 eV between those cases, r²SCAN+rVV10 had the right sign in 8, and was off by 0.63 eV (39%) on average. Most of the references rest on desorption peaks with an assumed prefactor, and are uncertain by about 15%. The largest misses, on diamond, are each for one mechanism. RPBE has no dispersion term, so can put a state that dispersion binds, as it does a large adsorbed molecule, far too high. The methods' agreement is therefore also counted without it."], "members": [{"member": "at facing atoms of two dimer rows (Si–CH₃ and Si–H)", "note": "Its own record lists a doubt. In one of its states a bare dimer is flat, and the methods disagree on what that costs.", "r²SCAN+rVV10": 1.7, "HSE06-D3(BJ)": 1.58, "rev-vdW-DF2": 1.26, "RPBE": 0.91}, {"member": "at neighbouring atoms of two dimers in one row (Si–CH₃ and Si–H)", "r²SCAN+rVV10": 1.77, "HSE06-D3(BJ)": 1.67, "rev-vdW-DF2": 1.35, "RPBE": 1.0}, {"member": "at the two atoms of one dimer (Si–CH₃ and Si–H)", "r²SCAN+rVV10": 1.89, "HSE06-D3(BJ)": 1.84, "rev-vdW-DF2": 1.65, "RPBE": 1.29}], "agreement": {"margin": 0.03, "all methods but RPBE": {"on_each_member's_sign": {"agree": 3, "disagree": 0}, "on_each_pair's_order": {"agree": 3, "disagree": 0}}, "all methods": {"on_each_member's_sign": {"agree": 3, "disagree": 0}, "on_each_pair's_order": {"agree": 3, "disagree": 0}}, "HSE06-D3(BJ) against r²SCAN+rVV10": {"on_each_member's_sign": {"agree": 3, "disagree": 0}, "on_each_pair's_order": {"agree": 3, "disagree": 0}, "mean_difference": -0.09, "mean_absolute_difference_as_percent_of_the_mean_size": 5.0, "mean_absolute_difference_in_changes_between_members_as_percent_of_their_mean_size": 36.8}, "rev-vdW-DF2 against r²SCAN+rVV10": {"on_each_member's_sign": {"agree": 3, "disagree": 0}, "on_each_pair's_order": {"agree": 3, "disagree": 0}, "mean_difference": -0.367, "mean_absolute_difference_as_percent_of_the_mean_size": 20.5, "mean_absolute_difference_in_changes_between_members_as_percent_of_their_mean_size": 105.3}, "RPBE against r²SCAN+rVV10": {"on_each_member's_sign": {"agree": 3, "disagree": 0}, "on_each_pair's_order": {"agree": 3, "disagree": 0}, "mean_difference": -0.72, "mean_absolute_difference_as_percent_of_the_mean_size": 40.3, "mean_absolute_difference_in_changes_between_members_as_percent_of_their_mean_size": 100.0}}}]}